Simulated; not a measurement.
{"subject": "A step of wet etching: the Si–Si bond of Si(SiH₃)(OH)₂–SiH₃, attacked in water by water, helped by ethylenediamine, with 3 further water molecules", "context": "The cluster is a free molecule that stands for one site of silicon, with no lattice to hold it. The etchant is met in amine etchants and strippers. Clusters and etchants are crossed systematically, so this needn't be a workable etch, and one step's rate isn't a film's etch rate.", "cluster_smiles": "O[Si:1](O)([SiH3])[SiH3:2]", "etchant_smiles": "[OH2:3].NCCN", "numbered_atoms": "1 is the centre, 2 leaves it, and 3 or an atom like it attacks. Protons on N, O, S and halogens are free to move, so the names are of the starting forms.", "total_charge": 0, "method": {"search": "A learned potential (OrbMol-v2), with a correction for the solvent that we fitted to DFT, searched at random for the complexes, intermediates and saddles, with protons passing directly or by way of the other molecules. It kept only paths on which the named etchant breaks the named bond, though a water may bind the centre too, and which leave the cluster's other bonds whole. So an attack by another of the molecules, on another bond or on a capping group may be faster. Most of that search ran on a quicker network that we taught to copy the potential, which then refined the lowest. All structures are closed shells, so no path by way of radicals, or of the solid's own electrons and holes, was searched.", "structures_and_vibrations": "B3LYP-D4 in PySCF, in a C-PCM continuum of water with SMD's radii (but at least 2 Å for metals), then converged the lowest candidates, followed each saddle downhill to both its ends by relaxations in short steps, and gave the vibrations, by differences of its forces. Its basis is def2-SVP on H to F, and def2-TZVP on heavier atoms without the main groups' f functions, with diffuse functions on N, chalcogens and halogens. Every structure, vibration and energy here is from DFT or beyond. ", "energies": "Final energies are single points by PySCF, in the def2-TZVPD basis with density fitting, in SMD's continuum of water at 25 °C, with SMD18's radii for Br and I and at least 2 Å for each metal. Elements past Kr have def2's scalar-relativistic core potentials, and there is no other relativity, no spin–orbit coupling and no counterpoise correction. The second continuum is C-PCM, with 1.2 times the van der Waals radii (1.32 Å for H, and at least 2.4 Å for metals) and no surface tensions. The values in a vacuum are on the same structures. There most ions with two or more negative charges don't bind their last electrons, which only the basis holds in. CCSD(T) is a composite estimate of its basis limit in a vacuum, with ωB97M-V's solvation energy added: Hartree–Fock in quadruple zeta, MP2's correlation extrapolated from triple and quadruple zeta (both by PySCF), and Psi4's DLPNO-CCSD(T) less its local MP2 in triple zeta, with its normal cut-offs, but for a tight one on pairs and looser ones on triples. The bases are jun-cc-pV(n+d)Z for H, B to F and Al to Cl, cc-pwCVnZ for the d block, and aug-cc-pwCVnZ less its highest diffuse shell for the heavier p block, with core potentials from Cu on. The d block's outer cores and the heavier p block's d shells are correlated, and other cores are frozen. On 14 small reactions of ours, the local approximation was 0.014 eV (0.6% of their mean size) from canonical CCSD(T) on average, and at most 0.04 eV (3%), and bound every complex a little too weakly.", "charges_and_bond_orders": "Charges, Wiberg's bond orders (both in intrinsic atomic orbitals) and frontier levels are ωB97M-V's in SMD. Atoms are numbered by their lines in that point's own structure, and angles are in degrees.", "free_energies": "A free energy adds to each method's energy the zero-point and thermal terms of a rigid rotor and harmonic oscillator, with Grimme's free-rotor entropy for soft modes, at 1 mol/L. Each state is the lowest arrangement that was found for it, with no symmetry number or entropy of conformers, so values are for one bond. Changes of conformer and of hydrogen bonds, the moves of protons away from an intermediate's centre or within the reactants' and products' complexes, and a metal's uptake of water are all taken to be fast.", "barriers_and_rates": "The barrier is the largest rise in free energy along the path, from the separate reactants, their complex, or any intermediate that is reached before that rise's top. B3LYP-D4, with estimated thermal terms, judges which minima off the path are so reached. But where such a minimum seemed deep enough to raise the barrier, and its way in lay within about 30 kJ/mol of that top, ωB97M-V at 25 °C settles it for all methods. Every method's barrier is along the path that is lowest by ωB97M-V, which needn't be its own lowest. Rates are Eyring's, with no tunnelling or recrossing. The continuum is that of pure water at 25 °C at every temperature, which is a rough stand-in for a hot or concentrated bath, and its own entropy is counted in the energy. Bringing molecules together costs a gas's entropy here, so a barrier from the separate reactants probably grows too fast with temperature, by roughly 15 kJ/mol in 100 K, and these rates give no reliable activation energy."}, "known_errors": "These calculations missed their check against measurements, in every method. On 31 measured rates of molecules in water, ωB97M-V's barriers are 13 kJ/mol (17%) off on average, which is over a hundredfold in rate. It orders 49 of 53 clearly different pairs of molecules' rates rightly, but its differences are about as far off as the measured ones are large. Against 19 etch rates of Si, Ge and their compounds, each taken as one site's barrier, it's 27 kJ/mol (30%) off, and orders only 16 of 21 clear pairs rightly, so it doesn't predict selectivities. Its 22 activation energies are 30 kJ/mol (51%) too low on average. No molecule tested an oxidation, fluoride's attack on Si, or any bond of Si or Ge but Si–O, and nothing tested HfO₂, ZrO₂, a low-k film or any III–V compound but AlN. For Si–Si and Si–H bonds, ωB97M-V's barriers are 4 kJ/mol (5%) off on average against five etch rates of silicon, in baths with no oxidant. Water's own path also runs in such a bath, so a barrier above water's doesn't mean that this etchant slows the step. In our own tests, three new searches in place of the one, with an earlier and less thorough way of following them up, moved 102 barriers by 4 kJ/mol (6%) on average, 13 of them by over 10, and by at most 26. Converging and vibrating the structures again in a triple-zeta basis on every atom moved 21 smaller cases' barriers by 1.2 kJ/mol (1.4%) on average, and by at most 4. The forces leave out the grid's response. Adding it, on a finer grid, moved 34 structures' free energies by 0.3 kJ/mol on average (0.4% of a typical barrier), and by at most 3.", "separate_reactants": {"about": "The zero of every level is the cluster alone at 1 mol/L, and the etchant together with its waters at 1 mol/L, each in the continuum.", "cluster": {"centre": "Si2", "centre's_charge": 1.08, "centre's_neighbours": [{"atoms": "Si2–Si5", "group": "SiH₃, which leaves", "length_ang": 2.353, "bond_order": 0.93, "charge": 0.33}, {"atoms": "Si2–O1", "group": "OH", "length_ang": 1.664, "bond_order": 0.75, "charge": -0.91, "hydrogen_bonds_accepted": 0, "angle_from_the_leaving_atom": 111}, {"atoms": "Si2–O3", "group": "OH", "length_ang": 1.664, "bond_order": 0.75, "charge": -0.91, "hydrogen_bonds_accepted": 0, "angle_from_the_leaving_atom": 104}, {"atoms": "Si2–Si4", "group": "SiH₃", "length_ang": 2.353, "bond_order": 0.93, "charge": 0.33, "angle_from_the_leaving_atom": 115}], "highest_filled_eV": -9.265, "lowest_empty_eV": 0.773}, "etchant_with_its_waters": {"molecules": "C₂H₈N₂ + 4 H₂O", "highest_filled_eV": -9.673}}, "mechanism": "associative: the centre takes a new group, and the bond breaks afterwards", "lowest_path_found": [{"point": "the reactants' complex", "molecules": "Si₃H₇O₂⁻ + C₂H₉N₂⁺ + 4 H₂O", "free_energy_at_25_C_kJ_per_mol": {"ωB97M-V": 1.5, "PBE0-D3(BJ)": -7.8, "r²SCAN-D4": -11.0, "LC-ωPBE-D3(BJ)": -3.1, "ωB97M-V in C-PCM": 5.8}, "energy_without_thermal_terms_by_ωB97M-V_kJ_per_mol": -60.5, "centre": "Si2", "centre's_charge": 1.06, "centre's_neighbours": [{"atoms": "Si2–Si5", "group": "SiH₃, which leaves", "length_ang": 2.364, "bond_order": 0.91, "charge": 0.29}, {"atoms": "Si2–O1", "group": "O", "length_ang": 1.614, "bond_order": 0.9, "charge": -1.03, "hydrogen_bonds_accepted": 3, "angle_from_the_leaving_atom": 113}, {"atoms": "Si2–O3", "group": "OH", "length_ang": 1.676, "bond_order": 0.72, "charge": -0.92, "hydrogen_bonds_accepted": 1, "angle_from_the_leaving_atom": 105}, {"atoms": "Si2–Si4", "group": "SiH₃", "length_ang": 2.368, "bond_order": 0.9, "charge": 0.28, "angle_from_the_leaving_atom": 111}]}, {"point": "saddle 1", "what": "Between the two ends of its descents, Si2–O12 forms, H25 moves from N7 to O1 and H31 moves from O12 to N10.", "unstable_mode_per_cm": "168i", "that_mode_mostly_changes": ["Si2–O12"], "free_energy_at_25_C_kJ_per_mol": {"ωB97M-V": 52.5, "PBE0-D3(BJ)": 50.3, "r²SCAN-D4": 41.1, "LC-ωPBE-D3(BJ)": 54.4, "ωB97M-V in C-PCM": 52.7}, "energy_without_thermal_terms_by_ωB97M-V_kJ_per_mol": -17.3, "centre": "Si2", "centre's_charge": 1.09, "centre's_neighbours": [{"atoms": "Si2–Si5", "group": "SiH₃, which leaves", "length_ang": 2.347, "bond_order": 0.91, "charge": 0.32}, {"atoms": "Si2–O1", "group": "OH", "length_ang": 1.655, "bond_order": 0.76, "charge": -0.9, "hydrogen_bonds_accepted": 1, "angle_from_the_leaving_atom": 117}, {"atoms": "Si2–O3", "group": "OH", "length_ang": 1.686, "bond_order": 0.7, "charge": -0.88, "hydrogen_bonds_accepted": 1, "angle_from_the_leaving_atom": 116}, {"atoms": "Si2–Si4", "group": "SiH₃", "length_ang": 2.381, "bond_order": 0.88, "charge": 0.26, "angle_from_the_leaving_atom": 104}, {"atoms": "Si2–O12", "group": "OH", "length_ang": 2.369, "bond_order": 0.18, "charge": -0.88, "hydrogen_bonds_accepted": 2, "angle_from_the_leaving_atom": 78}], "other_changing_bonds": [{"atoms": "O1–H25", "length_ang": 1.025, "bond_order": 0.66}, {"atoms": "N10–H31", "length_ang": 1.137, "bond_order": 0.6}, {"atoms": "O12–H31", "length_ang": 1.427, "bond_order": 0.26}]}, {"point": "intermediate 1", "what": "an adduct", "molecules": "Si₃H₉O₃⁻ + C₂H₉N₂⁺ + 3 H₂O", "free_energy_at_25_C_kJ_per_mol": {"ωB97M-V": 28.5, "PBE0-D3(BJ)": 25.5, "r²SCAN-D4": 20.7, "LC-ωPBE-D3(BJ)": 34.4, "ωB97M-V in C-PCM": 23.9}, "energy_without_thermal_terms_by_ωB97M-V_kJ_per_mol": -42.9, "centre": "Si2", "centre's_charge": 1.24, "centre's_neighbours": [{"atoms": "Si2–Si5", "group": "SiH₃, which leaves", "length_ang": 2.514, "bond_order": 0.72, "charge": 0.1}, {"atoms": "Si2–O1", "group": "OH", "length_ang": 1.688, "bond_order": 0.69, "charge": -0.9, "hydrogen_bonds_accepted": 1, "angle_from_the_leaving_atom": 86}, {"atoms": "Si2–O3", "group": "OH", "length_ang": 1.721, "bond_order": 0.64, "charge": -0.87, "hydrogen_bonds_accepted": 1, "angle_from_the_leaving_atom": 93}, {"atoms": "Si2–Si4", "group": "SiH₃", "length_ang": 2.376, "bond_order": 0.86, "charge": 0.24, "angle_from_the_leaving_atom": 90}, {"atoms": "Si2–O12", "group": "OH", "length_ang": 1.789, "bond_order": 0.51, "charge": -0.91, "hydrogen_bonds_accepted": 1, "angle_from_the_leaving_atom": 176}]}, {"point": "saddle 2", "what": "Between the two ends of its descents, Si2–Si5 breaks.", "unstable_mode_per_cm": "109i", "that_mode_mostly_changes": ["Si2–Si5"], "free_energy_at_25_C_kJ_per_mol": {"ωB97M-V": 31.7, "PBE0-D3(BJ)": 29.9, "r²SCAN-D4": 26.9, "LC-ωPBE-D3(BJ)": 43.8, "ωB97M-V in C-PCM": 27.0}, "energy_without_thermal_terms_by_ωB97M-V_kJ_per_mol": -37.6, "centre": "Si2", "centre's_charge": 1.39, "centre's_neighbours": [{"atoms": "Si2–Si5", "group": "SiH₃, which leaves", "length_ang": 2.944, "bond_order": 0.38, "charge": -0.14}, {"atoms": "Si2–O1", "group": "OH", "length_ang": 1.655, "bond_order": 0.73, "charge": -0.91, "hydrogen_bonds_accepted": 1, "angle_from_the_leaving_atom": 79}, {"atoms": "Si2–O3", "group": "OH", "length_ang": 1.687, "bond_order": 0.68, "charge": -0.87, "hydrogen_bonds_accepted": 1, "angle_from_the_leaving_atom": 86}, {"atoms": "Si2–Si4", "group": "SiH₃", "length_ang": 2.327, "bond_order": 0.91, "charge": 0.29, "angle_from_the_leaving_atom": 80}, {"atoms": "Si2–O12", "group": "OH", "length_ang": 1.723, "bond_order": 0.6, "charge": -0.9, "hydrogen_bonds_accepted": 1, "angle_from_the_leaving_atom": 175}]}, {"point": "intermediate 2", "what": "an intermediate with the bond broken and a new group on the centre", "molecules": "Si₂H₆O₃ + C₂H₉N₂⁺ + SiH₃⁻ + 3 H₂O", "free_energy_at_25_C_kJ_per_mol": {"ωB97M-V": -0.1, "PBE0-D3(BJ)": -2.5, "r²SCAN-D4": -8.3, "LC-ωPBE-D3(BJ)": 12.6, "ωB97M-V in C-PCM": -2.0}, "energy_without_thermal_terms_by_ωB97M-V_kJ_per_mol": -56.7, "centre": "Si2", "centre's_charge": 1.53, "centre's_neighbours": [{"atoms": "Si2–Si5", "group": "SiH₃, which leaves", "length_ang": 4.134, "bond_order": 0, "charge": -0.27}, {"atoms": "Si2–O1", "group": "OH", "length_ang": 1.633, "bond_order": 0.77, "charge": -0.93, "hydrogen_bonds_accepted": 1, "angle_from_the_leaving_atom": 98}, {"atoms": "Si2–O3", "group": "OH", "length_ang": 1.648, "bond_order": 0.74, "charge": -0.92, "hydrogen_bonds_accepted": 1, "angle_from_the_leaving_atom": 46}, {"atoms": "Si2–Si4", "group": "SiH₃", "length_ang": 2.348, "bond_order": 0.9, "charge": 0.28, "angle_from_the_leaving_atom": 75}, {"atoms": "Si2–O13", "group": "OH", "length_ang": 1.664, "bond_order": 0.72, "charge": -0.88, "hydrogen_bonds_accepted": 1, "angle_from_the_leaving_atom": 151}], "imaginary_modes_counted_as_real_per_cm": ["18i"]}, {"point": "saddle 3", "what": "Between the two ends of its descents, H14 moves from O1 to N7.", "unstable_mode_per_cm": "554i", "that_mode_mostly_changes": ["N7–H14", "O1–H14"], "free_energy_at_25_C_kJ_per_mol": {"ωB97M-V": 1.7, "PBE0-D3(BJ)": -3.8, "r²SCAN-D4": -11.0, "LC-ωPBE-D3(BJ)": 12.6, "ωB97M-V in C-PCM": 1.1}, "energy_without_thermal_terms_by_ωB97M-V_kJ_per_mol": -51.9, "centre": "Si2", "centre's_charge": 1.52, "centre's_neighbours": [{"atoms": "Si2–Si5", "group": "SiH₃, which leaves", "length_ang": 4.128, "bond_order": 0, "charge": -0.27}, {"atoms": "Si2–O1", "group": "OH", "length_ang": 1.621, "bond_order": 0.81, "charge": -0.97, "hydrogen_bonds_accepted": 1, "angle_from_the_leaving_atom": 95}, {"atoms": "Si2–O3", "group": "OH", "length_ang": 1.651, "bond_order": 0.74, "charge": -0.92, "hydrogen_bonds_accepted": 1, "angle_from_the_leaving_atom": 47}, {"atoms": "Si2–Si4", "group": "SiH₃", "length_ang": 2.347, "bond_order": 0.89, "charge": 0.28, "angle_from_the_leaving_atom": 78}, {"atoms": "Si2–O13", "group": "OH", "length_ang": 1.669, "bond_order": 0.7, "charge": -0.88, "hydrogen_bonds_accepted": 1, "angle_from_the_leaving_atom": 147}], "other_changing_bonds": [{"atoms": "O1–H14", "length_ang": 1.151, "bond_order": 0.48}, {"atoms": "N7–H14", "length_ang": 1.362, "bond_order": 0.37}]}, {"point": "intermediate 3", "what": "an intermediate with the bond broken and a new group on the centre", "molecules": "Si₂H₅O₃⁻ + C₂H₁₀N₂²⁺ + SiH₃⁻ + 3 H₂O", "free_energy_at_25_C_kJ_per_mol": {"ωB97M-V": -3.0, "PBE0-D3(BJ)": -5.4, "r²SCAN-D4": -9.4, "LC-ωPBE-D3(BJ)": 8.2, "ωB97M-V in C-PCM": 0.1}, "energy_without_thermal_terms_by_ωB97M-V_kJ_per_mol": -66.2, "centre": "Si2", "centre's_charge": 1.52, "centre's_neighbours": [{"atoms": "Si2–Si5", "group": "SiH₃, which leaves", "length_ang": 4.122, "bond_order": 0, "charge": -0.28}, {"atoms": "Si2–O1", "group": "O", "length_ang": 1.604, "bond_order": 0.9, "charge": -1.05, "hydrogen_bonds_accepted": 3, "angle_from_the_leaving_atom": 95}, {"atoms": "Si2–O3", "group": "OH", "length_ang": 1.668, "bond_order": 0.71, "charge": -0.92, "hydrogen_bonds_accepted": 0, "angle_from_the_leaving_atom": 147}, {"atoms": "Si2–Si4", "group": "SiH₃", "length_ang": 2.353, "bond_order": 0.87, "charge": 0.23, "angle_from_the_leaving_atom": 74}, {"atoms": "Si2–O6", "group": "OH", "length_ang": 1.663, "bond_order": 0.71, "charge": -0.91, "hydrogen_bonds_accepted": 1, "angle_from_the_leaving_atom": 50}], "imaginary_modes_counted_as_real_per_cm": ["55i"]}, {"point": "saddle 4", "what": "Between the two ends of its descents, H23 moves from O6 to Si5.", "unstable_mode_per_cm": "1147i", "that_mode_mostly_changes": ["O6–H23", "Si5–H23"], "free_energy_at_25_C_kJ_per_mol": {"ωB97M-V": 12.1, "PBE0-D3(BJ)": 4.0, "r²SCAN-D4": -8.1, "LC-ωPBE-D3(BJ)": 17.5, "ωB97M-V in C-PCM": 17.1}, "energy_without_thermal_terms_by_ωB97M-V_kJ_per_mol": -40.7, "centre": "Si2", "centre's_charge": 1.52, "centre's_neighbours": [{"atoms": "Si2–Si5", "group": "SiH₃, which leaves", "length_ang": 3.997, "bond_order": 0, "charge": -0.01}, {"atoms": "Si2–O1", "group": "O", "length_ang": 1.613, "bond_order": 0.86, "charge": -1.04, "hydrogen_bonds_accepted": 3, "angle_from_the_leaving_atom": 95}, {"atoms": "Si2–O3", "group": "OH", "length_ang": 1.679, "bond_order": 0.69, "charge": -0.93, "hydrogen_bonds_accepted": 0, "angle_from_the_leaving_atom": 148}, {"atoms": "Si2–Si4", "group": "SiH₃", "length_ang": 2.358, "bond_order": 0.85, "charge": 0.22, "angle_from_the_leaving_atom": 78}, {"atoms": "Si2–O6", "group": "OH", "length_ang": 1.631, "bond_order": 0.81, "charge": -1.0, "hydrogen_bonds_accepted": 1, "angle_from_the_leaving_atom": 46}], "other_changing_bonds": [{"atoms": "Si5–H23", "length_ang": 1.842, "bond_order": 0.55}, {"atoms": "O6–H23", "length_ang": 1.25, "bond_order": 0.38}]}, {"point": "the products' complex", "molecules": "Si₂H₅O₃⁻ + C₂H₉N₂⁺ + SiH₄ + 3 H₂O", "free_energy_at_25_C_kJ_per_mol": {"ωB97M-V": -109.7, "PBE0-D3(BJ)": -94.9, "r²SCAN-D4": -108.5, "LC-ωPBE-D3(BJ)": -102.4, "ωB97M-V in C-PCM": -107.7}, "energy_without_thermal_terms_by_ωB97M-V_kJ_per_mol": -164.1, "centre": "Si2", "centre's_charge": 1.52, "centre's_neighbours": [{"atoms": "Si2–Si5", "group": "SiH₄, which leaves", "length_ang": 4.458, "bond_order": 0, "charge": 0.57}, {"atoms": "Si2–O1", "group": "OH", "length_ang": 1.651, "bond_order": 0.74, "charge": -0.95, "hydrogen_bonds_accepted": 0}, {"atoms": "Si2–O3", "group": "O", "length_ang": 1.605, "bond_order": 0.9, "charge": -1.04, "hydrogen_bonds_accepted": 3}, {"atoms": "Si2–Si4", "group": "SiH₃", "length_ang": 2.354, "bond_order": 0.87, "charge": 0.23}, {"atoms": "Si2–O12", "group": "OH", "length_ang": 1.671, "bond_order": 0.71, "charge": -0.92, "hydrogen_bonds_accepted": 0}], "imaginary_modes_counted_as_real_per_cm": ["52i"]}], "barrier": {"at_25_C_kJ_per_mol": {"ωB97M-V": 52.5, "PBE0-D3(BJ)": 58.1, "r²SCAN-D4": 52.1, "LC-ωPBE-D3(BJ)": 57.5, "ωB97M-V in C-PCM": 52.7}, "range_over_the_methods_kJ_per_mol": 6.0, "that_range_as_percent_of_ωB97M-V's_barrier": 11, "by_ωB97M-V_it_runs": "from the separate reactants to saddle 1", "its_parts_by_ωB97M-V_kJ_per_mol": {"energy_in_a_vacuum": -5.8, "the_continuum": -11.6, "zero_point_energy": 10.9, "thermal_enthalpy": -4.3, "minus_T_times_entropy": 63.3}, "the_same_rise_by_the_structures'_B3LYP-D4_kJ_per_mol": 52.1}, "rates": [{"celsius": 25, "barrier_by_ωB97M-V_kJ_per_mol": 52.5, "log10_of_the_rate_per_second_with_1_mol_per_L_of_etchant": {"ωB97M-V": 3.6, "PBE0-D3(BJ)": 2.6, "r²SCAN-D4": 3.7, "LC-ωPBE-D3(BJ)": 2.7, "ωB97M-V in C-PCM": 3.6}, "log10_of_the_dilute_rate_constant_from_the_separate_reactants_by_ωB97M-V_L_per_mol_s": 3.6}, {"celsius": 80, "barrier_by_ωB97M-V_kJ_per_mol": 64.1, "log10_of_the_rate_per_second_with_1_mol_per_L_of_etchant": {"ωB97M-V": 3.4, "PBE0-D3(BJ)": 3.7, "r²SCAN-D4": 4.9, "LC-ωPBE-D3(BJ)": 3.1, "ωB97M-V in C-PCM": 3.3}}], "another_path": {"mechanism": "associative: the centre takes a new group, and the bond breaks afterwards", "points": ["the reactants' complex", {"point": "saddle 5", "what": "Between the two ends of its descents, Si2–O12 forms.", "unstable_mode_per_cm": "157i", "that_mode_mostly_changes": ["Si2–O12"], "free_energy_at_25_C_kJ_per_mol": {"ωB97M-V": 59.2, "PBE0-D3(BJ)": 52.0, "r²SCAN-D4": 42.6, "LC-ωPBE-D3(BJ)": 57.7, "ωB97M-V in C-PCM": 64.5}, "energy_without_thermal_terms_by_ωB97M-V_kJ_per_mol": -10.0, "centre": "Si2", "centre's_charge": 1.17, "centre's_neighbours": [{"atoms": "Si2–Si5", "group": "SiH₃, which leaves", "length_ang": 2.423, "bond_order": 0.8, "charge": 0.17}, {"atoms": "Si2–O1", "group": "O", "length_ang": 1.627, "bond_order": 0.83, "charge": -1.01, "hydrogen_bonds_accepted": 3, "angle_from_the_leaving_atom": 100}, {"atoms": "Si2–O3", "group": "OH", "length_ang": 1.695, "bond_order": 0.69, "charge": -0.92, "hydrogen_bonds_accepted": 0, "angle_from_the_leaving_atom": 93}, {"atoms": "Si2–Si4", "group": "SiH₃", "length_ang": 2.367, "bond_order": 0.86, "charge": 0.25, "angle_from_the_leaving_atom": 97}, {"atoms": "Si2–O12", "group": "OH", "length_ang": 2.179, "bond_order": 0.26, "charge": -0.87, "hydrogen_bonds_accepted": 2, "angle_from_the_leaving_atom": 174}]}, {"point": "intermediate 4", "what": "an adduct", "molecules": "Si₃H₈O₃²⁻ + C₂H₁₀N₂²⁺ + 3 H₂O", "free_energy_at_25_C_kJ_per_mol": {"ωB97M-V": 49.5, "PBE0-D3(BJ)": 43.2, "r²SCAN-D4": 34.6, "LC-ωPBE-D3(BJ)": 50.1, "ωB97M-V in C-PCM": 56.9}, "energy_without_thermal_terms_by_ωB97M-V_kJ_per_mol": -17.4, "centre": "Si2", "centre's_charge": 1.22, "centre's_neighbours": [{"atoms": "Si2–Si5", "group": "SiH₃, which leaves", "length_ang": 2.387, "bond_order": 0.84, "charge": 0.21}, {"atoms": "Si2–O1", "group": "O", "length_ang": 1.638, "bond_order": 0.8, "charge": -1.01, "hydrogen_bonds_accepted": 3, "angle_from_the_leaving_atom": 118}, {"atoms": "Si2–O3", "group": "OH", "length_ang": 1.71, "bond_order": 0.67, "charge": -0.92, "hydrogen_bonds_accepted": 0, "angle_from_the_leaving_atom": 120}, {"atoms": "Si2–Si4", "group": "SiH₃", "length_ang": 2.479, "bond_order": 0.73, "charge": 0.12, "angle_from_the_leaving_atom": 91}, {"atoms": "Si2–O12", "group": "OH", "length_ang": 1.919, "bond_order": 0.4, "charge": -0.85, "hydrogen_bonds_accepted": 2, "angle_from_the_leaving_atom": 87}]}, {"point": "saddle 6", "what": "Between the two ends of its descents, H25 moves from N7 to O1.", "unstable_mode_per_cm": "848i", "that_mode_mostly_changes": ["O1–H25", "N7–H25"], "free_energy_at_25_C_kJ_per_mol": {"ωB97M-V": 41.3, "PBE0-D3(BJ)": 34.6, "r²SCAN-D4": 25.9, "LC-ωPBE-D3(BJ)": 43.7, "ωB97M-V in C-PCM": 43.4}, "energy_without_thermal_terms_by_ωB97M-V_kJ_per_mol": -17.2, "note": "By ωB97M-V, with the thermal terms, it lies under a neighbouring minimum, and so is no barrier from that side.", "centre": "Si2", "centre's_charge": 1.25, "centre's_neighbours": [{"atoms": "Si2–Si5", "group": "SiH₃, which leaves", "length_ang": 2.52, "bond_order": 0.69, "charge": 0.1}, {"atoms": "Si2–O1", "group": "O", "length_ang": 1.662, "bond_order": 0.74, "charge": -0.95, "hydrogen_bonds_accepted": 3, "angle_from_the_leaving_atom": 91}, {"atoms": "Si2–O3", "group": "OH", "length_ang": 1.708, "bond_order": 0.68, "charge": -0.92, "hydrogen_bonds_accepted": 0, "angle_from_the_leaving_atom": 87}, {"atoms": "Si2–Si4", "group": "SiH₃", "length_ang": 2.378, "bond_order": 0.85, "charge": 0.21, "angle_from_the_leaving_atom": 88}, {"atoms": "Si2–O12", "group": "OH", "length_ang": 1.835, "bond_order": 0.47, "charge": -0.91, "hydrogen_bonds_accepted": 1, "angle_from_the_leaving_atom": 178}], "other_changing_bonds": [{"atoms": "O1–H25", "length_ang": 1.241, "bond_order": 0.4}, {"atoms": "N7–H25", "length_ang": 1.266, "bond_order": 0.46}]}, "intermediate 1", "saddle 2", "intermediate 2", "saddle 3", "intermediate 3", "saddle 4", "the products' complex"], "barrier_at_25_C_kJ_per_mol": {"ωB97M-V": 59.2, "PBE0-D3(BJ)": 59.8, "r²SCAN-D4": 53.6, "LC-ωPBE-D3(BJ)": 60.8, "ωB97M-V in C-PCM": 64.5}}, "net_reaction": {"about": "That bond's reaction with the neutral reagent, between separate molecules in the continuum with no explicit water, each at 1 mol/L but for water, which is pure. Against eight measured equilibria, ωB97M-V's net reactions are 28 kJ/mol (109%) too favourable for the four in which HF replaces a borate's OH, and 6 (47%) off on average for the rest.", "smiles": "O + O[Si](O)([SiH3])[SiH3] >> O[Si](O)(O)[SiH3] + [SiH4]", "free_energy_at_25_C_kJ_per_mol": {"ωB97M-V": -127.6, "PBE0-D3(BJ)": -106.6, "r²SCAN-D4": -122.2, "LC-ωPBE-D3(BJ)": -113.1, "CCSD(T)": -122.5, "ωB97M-V in C-PCM": -131.7}, "energy_without_thermal_terms_by_ωB97M-V_kJ_per_mol": -112.7}, "other_saddles_or_held_points": {"about": "These are the structures' own B3LYP-D4 energies, with no thermal terms, above the reactants' complex. None is on the paths above.", "list": [{"between": ["intermediate 1", "a side reaction's product"], "is_a_saddle": true, "energy_kJ_per_mol": 71.1, "changing_bonds_ang": ["O–Si 1.93", "O–H 1.15", "N–H 1.38"]}, {"between": ["the reactants' complex", "an adduct"], "is_a_saddle": true, "energy_kJ_per_mol": 74.1, "changing_bonds_ang": ["Si–O 2.20"]}, {"between": ["intermediate 1", "an adduct"], "is_a_saddle": true, "energy_kJ_per_mol": 75.3, "changing_bonds_ang": ["Si–O 1.94", "N–H 1.40", "O–H 1.13"]}]}, "starts_in_the_search": 9768, "series": ["Si–SiH₃, with OH or SiH₃ on the centre, in which what changes is the number of SiH₃ groups on the centre", "Si(SiH₃)–SiH₃, with H or OH on the centre, in which what changes is the number of OH groups on the centre", "Si(SiH₃)–SiH₃, with OH or F on the centre, in which what changes is the number of F groups on the centre", "M(OH)₂ with two M′H₃ groups, one of which leaves, in which what changes is the elements M and M′", "Si(SiH₃)(OH)₂–SiH₃ with each etchant"], "structures_ang": {"the separate cluster": ["O -1.272 -1.494 0.429", "Si -0.250 -0.180 0.429", "O -0.117 0.490 1.946", "Si -1.259 1.321 -1.077", "Si 1.951 -0.820 -0.104", "H -1.014 -2.288 0.924", "H -0.899 0.903 2.347", "H -2.605 1.724 -0.587", "H -0.422 2.542 -1.217", "H -1.409 0.693 -2.417", "H 2.867 0.349 -0.034", "H 1.998 -1.378 -1.482", "H 2.433 -1.861 0.844"], "the reactants' complex": ["O 0.350 -1.221 -0.243", "Si 0.653 -0.255 -1.500", "O 0.252 1.332 -1.142", "Si 2.961 -0.300 -2.029", "Si -0.652 -0.790 -3.398", "O -1.737 -2.817 -0.248", "N -0.913 0.034 1.789", "C -0.051 0.706 2.802", "C 0.472 2.061 2.353", "N 1.376 1.987 1.196", "O -3.724 -0.856 -0.297", "O -2.309 1.590 -0.249", "O 2.338 -1.890 1.389", "H -1.705 -3.364 -1.047", "H 0.685 1.632 -0.259", "H 3.462 -1.691 -2.227", "H 3.262 0.453 -3.281", "H 3.782 0.313 -0.945", "H -2.108 -0.591 -3.152", "H -0.281 0.046 -4.575", "H -0.458 -2.214 -3.793", "H -0.907 -2.248 -0.282", "H 1.799 2.904 1.037", "H -1.473 -0.705 2.228", "H -1.572 0.694 1.338", "H 0.776 0.019 3.037", "H -0.650 0.845 3.711", "H 0.966 2.510 3.233", "H -0.376 2.715 2.091", "H 1.599 -1.666 0.753", "H -2.689 2.473 -0.369", "H -3.027 -1.551 -0.307", "H -3.237 -0.007 -0.330", "H -1.423 1.605 -0.690", "H 2.155 1.353 1.397", "H 2.766 -2.669 1.007", "H -0.362 -0.434 1.001"], "saddle 1": ["O 0.292 -1.127 -0.147", "Si 0.847 -0.379 -1.515", "O -0.291 0.176 -2.628", "Si 1.492 -2.327 -2.723", "Si 2.826 0.870 -1.342", "O -2.590 1.386 -0.303", "N -1.084 -0.284 1.969", "C -0.516 0.270 3.202", "C 0.002 1.686 3.016", "N 1.062 1.764 1.980", "O -1.726 -2.962 -0.401", "O 0.107 1.571 -0.391", "O -2.851 -0.958 -2.016", "H -1.596 1.471 -0.328", "H -0.624 1.056 -2.383", "H 2.083 -2.004 -4.059", "H 2.540 -3.109 -1.999", "H 0.376 -3.287 -2.988", "H 3.227 1.064 0.080", "H 3.981 0.206 -2.018", "H 2.689 2.219 -1.960", "H -2.775 0.585 -0.834", "H 1.539 2.672 2.021", "H -1.841 0.310 1.616", "H -0.148 -0.653 0.648", "H 0.312 -0.382 3.529", "H -1.249 0.300 4.028", "H 0.405 2.053 3.970", "H -0.808 2.363 2.703", "H -2.006 -0.640 -2.394", "H 0.647 1.662 0.927", "H -0.925 -2.388 -0.311", "H -1.437 -3.711 -0.944", "H 0.337 2.396 -0.842", "H 1.783 1.049 2.129", "H -2.575 -1.720 -1.458", "H -1.504 -1.195 2.166"], "intermediate 1": ["O -0.675 -1.063 -0.388", "Si -0.175 -0.201 -1.751", "O 1.459 0.286 -1.989", "Si -1.754 0.307 -3.452", "Si 0.223 -2.450 -2.804", "O 1.041 -2.506 1.094", "N -2.162 -0.032 1.646", "C -1.488 0.408 2.874", "C -0.782 1.741 2.700", "N 0.323 1.680 1.706", "O 3.278 1.112 -0.142", "O -0.483 1.332 -0.883", "O 2.350 -0.278 2.075", "H 1.555 -3.081 0.508", "H 1.984 -0.333 -2.517", "H -3.063 -0.345 -3.134", "H -2.069 1.753 -3.677", "H -1.355 -0.241 -4.785", "H 0.943 -2.490 -4.128", "H 0.973 -3.470 -1.986", "H -1.073 -3.150 -3.110", "H 0.408 -2.028 0.494", "H 0.846 2.563 1.699", "H -2.848 0.667 1.351", "H -1.185 -0.571 0.334", "H -0.758 -0.364 3.167", "H -2.190 0.527 3.719", "H -0.352 2.055 3.661", "H -1.486 2.519 2.368", "H 2.785 0.145 1.299", "H -0.017 1.525 0.714", "H 2.582 0.878 -0.807", "H 3.141 2.054 0.042", "H -0.245 2.120 -1.392", "H 1.012 0.924 1.932", "H 1.951 -1.110 1.725", "H -2.694 -0.884 1.836"], "saddle 2": ["O -0.721 -0.895 -0.424", "Si -0.251 0.074 -1.681", "O 1.409 0.259 -1.914", "Si -1.606 0.291 -3.560", "Si 0.094 -2.590 -2.888", "O 1.028 -2.430 0.950", "N -2.160 -0.007 1.639", "C -1.466 0.343 2.887", "C -0.779 1.696 2.813", "N 0.321 1.734 1.812", "O 3.346 1.094 -0.169", "O -0.482 1.565 -0.849", "O 2.320 -0.238 2.039", "H 1.545 -2.957 0.322", "H 1.793 -0.465 -2.432", "H -2.595 -0.821 -3.610", "H -2.399 1.562 -3.668", "H -0.770 0.215 -4.789", "H 0.414 -3.089 -4.290", "H 1.099 -3.431 -2.109", "H -1.156 -3.406 -2.619", "H 0.388 -1.922 0.388", "H 0.835 2.620 1.879", "H -2.832 0.724 1.392", "H -1.247 -0.469 0.349", "H -0.724 -0.441 3.106", "H -2.157 0.385 3.747", "H -0.345 1.937 3.792", "H -1.496 2.488 2.550", "H 2.789 0.184 1.281", "H -0.021 1.665 0.821", "H 2.629 0.857 -0.807", "H 3.247 2.047 -0.025", "H -0.278 2.370 -1.346", "H 1.021 0.964 1.966", "H 1.921 -1.059 1.662", "H -2.712 -0.855 1.786"], "intermediate 2": ["O -0.246 -0.633 1.391", "Si -1.644 -0.727 0.553", "O -1.488 0.060 -0.887", "Si -3.447 0.136 1.785", "Si -1.920 3.239 -0.582", "O -0.113 -3.550 -1.647", "N 1.208 1.500 1.078", "C 2.374 1.401 0.185", "C 2.006 1.407 -1.289", "N 1.246 0.201 -1.723", "O 2.255 -2.290 -0.964", "O 1.854 -2.307 1.783", "O -1.823 -2.350 0.236", "H 0.336 0.237 1.246", "H -1.694 1.075 -0.865", "H -3.094 1.481 2.312", "H -4.672 0.265 0.951", "H -3.764 -0.746 2.942", "H -1.592 4.263 -1.664", "H -3.174 3.917 -0.041", "H -0.947 3.762 0.475", "H -0.131 -4.508 -1.499", "H -0.723 -3.177 -0.972", "H 0.625 2.304 0.821", "H 1.528 1.680 2.032", "H 3.067 2.245 0.336", "H 2.925 0.480 0.431", "H 2.929 1.440 -1.883", "H 1.401 2.290 -1.543", "H 1.698 -0.700 -1.411", "H 0.260 0.194 -1.382", "H 2.210 -2.326 0.021", "H 1.465 -2.808 -1.250", "H 1.191 0.168 -2.748", "H 1.020 -1.780 1.703", "H 1.575 -3.179 2.101", "H -2.700 -2.665 -0.033"], "saddle 3": ["O -0.265 -0.496 1.468", "Si -1.618 -0.736 0.608", "O -1.514 -0.018 -0.875", "Si -3.499 0.006 1.799", "Si -1.913 3.186 -0.644", "O -0.235 -3.425 -1.857", "N 1.171 1.528 1.074", "C 2.330 1.350 0.177", "C 1.968 1.346 -1.298", "N 1.204 0.144 -1.734", "O 2.168 -2.359 -0.979", "O 1.663 -2.360 1.740", "O -1.770 -2.347 0.203", "H 0.380 0.434 1.259", "H -1.717 0.993 -0.879", "H -3.268 1.373 2.339", "H -4.719 0.045 0.947", "H -3.780 -0.895 2.953", "H -1.656 4.182 -1.772", "H -3.113 3.894 -0.025", "H -0.857 3.729 0.322", "H -0.335 -4.389 -1.826", "H -0.822 -3.086 -1.143", "H 0.594 2.323 0.772", "H 1.503 1.762 2.013", "H 3.052 2.170 0.321", "H 2.838 0.412 0.449", "H 2.897 1.367 -1.883", "H 1.376 2.234 -1.563", "H 1.654 -0.760 -1.425", "H 0.218 0.135 -1.392", "H 2.074 -2.384 0.003", "H 1.369 -2.835 -1.310", "H 1.149 0.115 -2.758", "H 0.940 -1.679 1.696", "H 2.349 -1.965 2.297", "H -1.815 -2.994 0.924"], "intermediate 3": ["O -0.383 -0.342 -1.317", "Si -1.133 -1.650 -0.770", "O -2.209 -2.293 -1.871", "Si 0.474 -3.252 -0.149", "Si -0.278 -0.943 3.200", "O -2.154 -1.343 0.507", "N 1.445 0.886 0.300", "C 0.984 2.298 0.370", "C -0.504 2.400 0.666", "N -1.344 2.032 -0.506", "O 1.692 -0.518 -2.986", "O 3.699 0.386 -1.357", "O -3.791 0.884 0.365", "H -2.332 1.878 -0.214", "H -1.882 -2.415 -2.775", "H 1.560 -2.630 0.658", "H -0.091 -4.376 0.650", "H 1.120 -3.854 -1.353", "H -0.575 -0.057 4.408", "H 0.275 -2.135 3.977", "H 1.083 -0.318 2.867", "H 1.442 0.442 1.232", "H -1.662 -1.210 1.385", "H 0.809 0.313 -0.326", "H 2.400 0.811 -0.112", "H 1.229 2.781 -0.586", "H 1.548 2.803 1.165", "H -0.785 1.733 1.494", "H -0.749 3.430 0.956", "H -1.025 1.106 -0.936", "H -1.317 2.757 -1.232", "H 0.885 -0.490 -2.393", "H 1.788 -1.449 -3.238", "H 4.116 1.151 -1.781", "H 3.040 0.049 -2.018", "H -4.092 1.094 1.262", "H -3.283 0.041 0.456"], "saddle 4": ["O 0.338 -0.732 -0.975", "Si -0.636 -1.931 -0.511", "O -1.516 -2.524 -1.813", "Si 0.701 -3.653 0.388", "Si -0.539 -1.004 3.376", "O -1.767 -1.500 0.583", "N 1.989 0.488 0.701", "C 1.658 1.939 0.607", "C 0.169 2.199 0.766", "N -0.609 1.750 -0.415", "O 0.873 0.206 -3.372", "O 0.209 2.830 -2.949", "O -3.184 0.769 0.355", "H -1.626 1.715 -0.209", "H -1.009 -2.700 -2.620", "H 1.624 -4.251 -0.623", "H 1.564 -3.132 1.489", "H -0.084 -4.784 0.964", "H -1.146 0.036 4.292", "H -0.364 -2.166 4.329", "H 0.891 -0.496 3.298", "H 1.783 0.124 1.643", "H -1.304 -1.310 1.728", "H 1.409 -0.098 0.000", "H 2.987 0.328 0.522", "H 2.022 2.301 -0.365", "H 2.205 2.466 1.400", "H -0.226 1.680 1.651", "H 0.007 3.276 0.902", "H -0.338 0.759 -0.686", "H -0.431 2.339 -1.253", "H 0.649 -0.215 -2.486", "H 0.319 -0.254 -4.021", "H 0.431 1.896 -3.199", "H -0.472 3.106 -3.580", "H -3.865 0.656 -0.325", "H -2.713 -0.111 0.404"], "the products' complex": ["O 0.402 -1.969 0.805", "Si 0.028 -0.721 1.819", "O 0.894 0.587 1.479", "Si -2.271 -0.219 1.747", "Si -1.876 -3.241 -1.327", "O -1.385 3.436 -0.028", "N 0.570 1.593 -1.018", "C 0.043 0.571 -1.962", "C 1.115 -0.384 -2.464", "N 1.759 -1.152 -1.389", "O -0.011 2.936 2.267", "O 0.239 -1.293 3.375", "O 3.476 0.373 0.843", "H 0.853 -1.697 -0.064", "H -2.017 -3.945 -0.031", "H -2.667 0.690 2.862", "H -3.145 -1.423 1.839", "H -2.623 0.481 0.480", "H -2.850 -3.816 -2.292", "H -2.166 -1.799 -1.159", "H -0.507 -3.426 -1.864", "H -2.232 2.966 -0.001", "H -0.986 3.296 0.870", "H 1.401 2.065 -1.392", "H -0.151 2.321 -0.820", "H -0.758 0.032 -1.439", "H -0.402 1.099 -2.816", "H 1.852 0.183 -3.064", "H 0.618 -1.088 -3.147", "H 2.521 0.466 1.127", "H 2.467 -0.587 -0.910", "H -0.519 2.811 3.082", "H 0.343 2.023 2.030", "H 1.106 -1.673 3.592", "H 2.259 -1.947 -1.790", "H 3.820 1.277 0.825", "H 0.799 1.175 -0.065"], "saddle 5": ["O -0.040 -1.056 -0.236", "Si 0.326 -0.460 -1.704", "O -0.903 -0.148 -2.829", "Si 2.383 0.685 -1.944", "Si 0.984 -2.506 -2.822", "O -2.794 1.858 -0.372", "N -1.802 -0.121 1.444", "C -1.169 0.378 2.690", "C -0.431 1.693 2.509", "N 0.692 1.610 1.540", "O -0.711 -3.553 0.262", "O -0.247 1.490 -0.916", "O 1.854 -1.034 1.596", "H -2.899 2.757 -0.028", "H -1.343 0.697 -2.643", "H 2.263 1.879 -2.837", "H 2.912 1.200 -0.645", "H 3.484 -0.144 -2.528", "H 2.092 -3.224 -2.107", "H -0.077 -3.557 -2.997", "H 1.527 -2.313 -4.211", "H -1.818 1.781 -0.625", "H 1.299 2.432 1.627", "H -2.363 0.613 0.965", "H -1.064 -0.484 0.717", "H -0.491 -0.406 3.056", "H -1.953 0.532 3.445", "H -0.030 1.992 3.486", "H -1.113 2.483 2.162", "H 2.714 -1.154 1.168", "H 0.336 1.581 0.507", "H -0.454 -2.611 0.019", "H -1.230 -3.869 -0.491", "H 0.036 2.236 -1.464", "H 1.278 0.764 1.698", "H 1.177 -1.113 0.857", "H -2.427 -0.906 1.653"], "intermediate 4": ["O -0.013 -0.958 -0.281", "Si 0.368 -0.173 -1.668", "O -0.779 0.053 -2.915", "Si 1.139 -2.204 -2.860", "Si 2.531 0.823 -1.846", "O 1.931 -0.971 1.494", "N -1.797 -0.212 1.442", "C -1.199 0.255 2.716", "C -0.503 1.600 2.599", "N 0.648 1.589 1.655", "O -0.713 -3.472 -0.001", "O -0.219 1.484 -0.897", "O -2.797 1.877 -0.281", "H 1.203 -1.060 0.803", "H -1.315 0.853 -2.792", "H 1.799 -1.983 -4.199", "H 2.189 -2.982 -2.110", "H 0.110 -3.262 -3.178", "H 2.978 1.598 -0.644", "H 3.625 -0.159 -2.120", "H 2.594 1.801 -2.980", "H 1.686 -1.581 2.205", "H 1.231 2.422 1.791", "H -2.388 0.515 0.995", "H -1.034 -0.504 0.693", "H -0.499 -0.519 3.061", "H -1.996 0.355 3.466", "H -0.129 1.876 3.594", "H -1.200 2.381 2.265", "H -3.349 1.556 -1.009", "H 0.326 1.589 0.635", "H -0.435 -2.519 -0.172", "H -1.026 -3.799 -0.856", "H 0.025 2.269 -1.410", "H 1.250 0.748 1.786", "H -1.855 1.748 -0.590", "H -2.386 -1.034 1.609"], "saddle 6": ["O -0.115 -0.556 -0.423", "Si 0.323 0.228 -1.821", "O -0.772 0.393 -3.121", "Si 2.559 0.987 -2.102", "Si 1.008 -1.959 -2.867", "O -3.093 -2.329 1.493", "N -1.781 0.343 1.214", "C -1.189 0.770 2.497", "C -0.440 2.088 2.400", "N 0.694 2.038 1.437", "O -0.903 -3.031 0.009", "O -0.222 1.823 -1.095", "O 1.843 -0.621 1.421", "H -2.321 -2.664 0.969", "H -1.299 1.205 -3.066", "H 2.943 0.960 -3.548", "H 2.952 2.349 -1.609", "H 3.502 0.036 -1.434", "H 2.029 -2.763 -2.102", "H -0.124 -2.947 -3.018", "H 1.596 -1.938 -4.257", "H -2.978 -2.707 2.377", "H 1.289 2.867 1.533", "H -2.373 1.078 0.818", "H -0.930 -0.044 0.362", "H -0.515 -0.029 2.838", "H -1.974 0.893 3.259", "H -0.040 2.343 3.390", "H -1.109 2.900 2.078", "H 2.697 -0.762 0.986", "H 0.350 2.006 0.425", "H -0.573 -2.111 -0.232", "H -1.120 -3.454 -0.835", "H 0.013 2.599 -1.624", "H 1.288 1.195 1.583", "H 1.165 -0.703 0.694", "H -2.380 -0.484 1.369"]}, "run_times": ["search by a learned potential (OrbMol-v2) plus a model of solvation (37 atoms): 1,256 s on 32 vCPUs (AMD EPYC).", "convergence of saddles, with the descents to their ends, by B3LYP-D4 in C-PCM water, in PySCF, 9 runs (37 atoms): 395 to 2,007 s each on 16 vCPUs (AMD EPYC, Intel Xeon).", "relaxation of the lowest candidates by B3LYP-D4 in C-PCM water, in PySCF, 7 runs (37 atoms): 256 to 1,344 s each on 16 vCPUs (AMD EPYC, Intel Xeon).", "vibrations by B3LYP-D4 in C-PCM water, in PySCF, 12 runs (37 atoms): 953 to 1,564 s each on 32 vCPUs (AMD EPYC, Intel Xeon).", "def2-TZVPD single points in PySCF, in four functionals in SMD water, and in ωB97M-V also in C-PCM and a vacuum, 14 runs (37 atoms): 785 to 1,374 s each on 8 vCPUs (AMD EPYC, Intel Xeon).", "search by a learned potential (OrbMol-v2) plus a model of solvation, 3 runs (11 to 24 atoms): 25 to 1,442 s each on 16 vCPUs (AMD EPYC).", "relaxation of the lowest candidates by B3LYP-D4 in C-PCM water, in PySCF, 4 runs (3 to 13 atoms): 15 to 99 s each on 4 vCPUs (AMD EPYC).", "vibrations by B3LYP-D4 in C-PCM water, in PySCF, 4 runs (3 to 13 atoms): 7 to 368 s each on 4 vCPUs (AMD EPYC).", "relaxation of the lowest candidates by B3LYP-D4 in C-PCM water, in PySCF (24 atoms): 288 s on 8 vCPUs (Intel Xeon).", "vibrations by B3LYP-D4 in C-PCM water, in PySCF (24 atoms): 399 s on 16 vCPUs (AMD EPYC).", "search by a learned potential (OrbMol-v2) plus a model of solvation, 2 runs (3 to 5 atoms): 10 to 16 s each on 4 vCPUs (AMD EPYC).", "def2-TZVPD single points in PySCF, in four functionals in SMD water, and in ωB97M-V also in C-PCM and a vacuum, 5 runs (3 to 24 atoms): 18 to 461 s each on 4 vCPUs (AMD EPYC, Intel Xeon)."]}